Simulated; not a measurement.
{"formula": "Ho3Cu4Si4", "space_group": "Immm", "property": "orbital make-up of the electronic states", "method": {"name": "r²SCAN, with Löwdin's projections of the states", "program": "our DFT code", "known_error": "In our tests on 61 crystals, our DFT code and VASP agreed within 0.05 eV on a centre and 1 point on a share nine times in ten, but another choice of orbitals often changes a share by 10 to 60% of itself, and typically moves a centre by 0.1 eV, or by 0.3 for an early metal's d and 0.7 for a metal's p."}, "notes": ["Our DFT code projects the states on free atoms' orbitals, made orthogonal by Löwdin's method, and our own script averages over energy, so counts and shares are approximate.", "A shell's centre is the mean energy of the middle 80% of its filled states, over all its element's atoms, and its marks are the means around their 10% and 90% points. Its count includes its share of the bonds, so a formally empty shell has one too.", "Energies are from the Fermi level, and states are counted down to −12 eV, or −17 for Ho 5d and Si 3p. A shell may have gaps between its marks, so its centre is a mean and needn't be a level. Weight in a distant band can pull a mark far out, and the centre too.", "Densities of states are of both spins, and are converged to about 5%, except beside narrow peaks and in dips. Those at the Fermi level are averaged over about 0.1 eV, so beside a steep edge they take in its tail.", "The rest of the states lies in shells that aren't named, such as most elements' outer s, or in no orbital, as between the atoms. Most metals' empty p shells aren't projected on, so their neighbours' counts and shares take in part of that weight.", "The d shell of Ho is wide enough to take in part of the neighbours' states, so its weight in the filled states and at the Fermi level can be too high.", "The remaining notes are on the crystal's structure and ground state.", "Ho is calculated as trivalent, with its 4f electrons held in the core, so their moment and levels are left out. Its PAW file is pslibrary's, regenerated with an added f projector that was set by agreement with VASP."], "values": {"filled_shells": {"Ho 5d": {"electrons_per_atom": 2.4, "centre_eV": -2.84, "lower_mark_eV": -7.7, "upper_mark_eV": -0.5}, "Cu 3d": {"electrons_per_atom": 9.7, "centre_eV": -3.49, "lower_mark_eV": -4.5, "upper_mark_eV": -2.3}, "Si 3p": {"electrons_per_atom": 3.2, "centre_eV": -3.0, "lower_mark_eV": -5.8, "upper_mark_eV": -0.8}}, "states_at_the_fermi_level_per_eV_per_atom": 0.2, "mean_states_per_eV_per_atom_in_ranges_from_the_fermi_level": {"−1.5 to 0 eV": 0.5, "−0.3 to 0 eV": 0.25, "0 to 0.3 eV": 0.15, "0 to 1.5 eV": 0.24}, "shares_at_the_fermi_level_percent": {"Ho 5d": 45, "Si 3p": 30, "Cu 3d": 15, "the rest": 9}, "states_at_the_fermi_level_per_eV_per_atom_of_its_element": {"Ho 5d": 0.33, "Cu 3d": 0.084, "Si 3p": 0.17}}, "structure": {"cell": {"a": 4.101, "b": 6.492, "c": 13.573}, "sites": [["Ho", "2a", 0, 0, 0], ["Ho", "4j", 0.5, 0, 0.37], ["Cu", "8l", 0, 0.3095, 0.331], ["Si", "4h", 0, 0.185, 0.5], ["Si", "4i", 0, 0, 0.2161]], "relaxed_in": "r²SCAN", "starting_structure": "a calculated one from the Materials Project"}, "ground_state": {"method": "r²SCAN", "program": "our DFT code", "energy_above_hull_meV_per_atom": 0, "magnetic_order_without_4f_moments": "none"}, "notes_on_the_results": {"notes": ["Within 1.5 eV of the Fermi level the density of states, per eV and atom and averaged over about 0.1 eV, is highest (0.76) at the lower end of that range. Within 1.5 eV of the Fermi level it is lowest (0.14) at +0.25 eV."]}, "run_times": {"this_property": ["Our DFT code, r²SCAN single point with density of states (11 atoms, 9×9×9 k-mesh, 17×17×17 k-mesh for the density of states): 48 s on 16 vCPUs (AMD EPYC)."]}}